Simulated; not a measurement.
{"material": "amorphous Al₂Mg₂O₅ on monolayer MoSe₂", "family": "amorphous insulators on monolayer channels", "design": {"channel": "MoSe2", "host": "Mg", "guest": "Al", "share": 0.5, "nitrogen": 0}, "what": "one periodic stack of amorphous Al₂Mg₂O₅ and monolayer MoSe₂, with two interfaces", "formula": "Al34Mg34Mo12H8O89Se24", "method": "A stack is periodic, with one perfect trigonal prismatic sheet of 12 formula units between the two faces of a film of the insulator. The film was melted and quenched alone by the learned potential PET-MAD, with every mass set to 25 u, and four hydrogens on each face, which extra anions balance (two H₂O in an oxide). Restraints kept it within 21 Å, the anions apart, and each hydrogen on an anion near its face. That potential, with D3's dispersion, laid the sheet on the film and set the stack's height. Then r²SCAN+rVV10 relaxed its atoms for up to about eight steps at Γ, and r²SCAN at one other k-point lined up the sheet and the film's middle by the potentials at their atoms. The insulator's edges are medians over 6 cells of the glass alone, which PET-MAD quenched and r²SCAN relaxed. They are from PBE0 with 1/ε∞ of exact exchange, in one snapshot of PET-MAD's zero-point and 300 K vibrations. The sheet is cut from the 2H crystal, as r²SCAN+rVV10 relaxes that. Its edges are the free sheet's in HSE06, each moved as spin–orbit coupling moves r²SCAN's. The code is our DFT code, but for the crystal, the spin–orbit shifts and the glass's ε∞, which are VASP's.", "check_against_measurements": {"summary": "This method failed its check, against 20 barriers for holes by photoemission on MoS₂ and WS₂ of one or more layers. A change of insulator was 1.31 eV off (root mean square), where 0.5 was allowed and predicting no change gives 1.28. The values were 1.0 eV off, and the worst, one each of TiO₂ and ZnO, 2.5 eV. Three changes of channel on silica were 0.95 eV off, against 0.57. Six conduction edges by internal photoemission were from 0.4 eV too low to 1.4 eV too high. These figures are from before hydrogen was tethered to the anions in the melt. The channel's gap, which the barrier for electrons subtracts, is unchecked, as are the density, the permittivity and the bonds.", "properties": {}}, "caveats": ["The barriers rest on the dipoles of the film's faces, which the potential and the assumed amount of hydrogen set, and the standard errors leave that out. The potential feels no long-range field, and nothing keeps a film unpolarised. So a stack's barriers are for the film's middle, between faces whose own can differ by 2 eV. An insulator that is grown on a sheet may meet it quite differently, and its screening of the sheet's gap isn't included.", "A stack has a gap if r²SCAN gives it over 0.3 eV at its one k-point. The others are averaged in, and the mean is unsound if they are the majority.", "By our own rule, a cell is partly crystallised if its cations' strongest Bragg peak is over half a perfect crystal's. Glassy ones have 0.15 to 0.4 of it, and some lie between.", "The hybrid's gaps of these glasses can miss those of real films by about 2 eV either way. Silica's is 9.9 eV against a measured 8.9 (Afanas'ev and Stesmans, 2000).", "The quick quench leaves defects in some films, such as molecules of water, or silicon with under four anions."], "this_stack": {"electron_barrier_ev": 2.587, "hole_barrier_ev": 2.21, "r2scan_gap_at_one_k_point_ev": 1.801}, "mean_of_all_stacks": {"electron_barrier_ev": 2.383, "hole_barrier_ev": 2.412, "percent_with_a_gap": 100.0}, "partly_crystallised": false, "strongest_bragg_peak_of_the_cations": 0.202, "closest_pair_across_without_hydrogen": {"atoms": "Se–O", "angstrom": 2.94}, "hydrogens_on_no_anion": 0, "oxygens_with_two_or_more_hydrogens": 0, "quench_ps": 14.7, "structure_from_learned_potential": {"lattice_angstrom": [[11.46, 0.0, 0.0], [-5.73, 9.924, 0.0], [0.0, 0.0, 26.706]], "sites_fractional": [["Mo", 0.1631, 0.6805, 0.0591], ["Se", 0.8301, 0.3501, 0.9987], ["Se", 0.8293, 0.3449, 0.1216], ["Mo", 0.3283, 0.012, 0.0581], ["Se", 0.9949, 0.6786, 0.9978], ["Se", 0.9975, 0.6816, 0.1219], ["Mo", 0.164, 0.1804, 0.058], ["Se", 0.8294, 0.8461, 0.9972], ["Se", 0.8299, 0.8478, 0.1214], ["Mo", 0.3299, 0.5133, 0.0584], ["Se", 0.9965, 0.1808, 0.9965], ["Se", 0.998, 0.1799, 0.1203], ["Mo", 0.494, 0.8452, 0.0582], ["Se", 0.1627, 0.5135, 0.9968], ["Se", 0.1639, 0.5135, 0.1208], ["Mo", 0.4949, 0.3466, 0.0589], ["Se", 0.1614, 0.0119, 0.9963], ["Se", 0.163, 0.0141, 0.1204], ["Mo", 0.663, 0.6807, 0.0594], ["Se", 0.3303, 0.3471, 0.9962], ["Se", 0.3286, 0.3466, 0.1204], ["Mo", 0.8312, 0.0131, 0.0587], ["Se", 0.497, 0.6794, 0.9965], ["Se", 0.4953, 0.6807, 0.1204], ["Mo", 0.6623, 0.18, 0.0591], ["Se", 0.3279, 0.8454, 0.996], ["Se", 0.33, 0.8476, 0.1206], ["Mo", 0.83, 0.5144, 0.0608], ["Se", 0.4966, 0.1803, 0.9967], ["Se", 0.4936, 0.1795, 0.1197], ["Mo", 0.9959, 0.8462, 0.0591], ["Se", 0.6635, 0.5128, 0.9984], ["Se", 0.6607, 0.5136, 0.1218], ["Mo", 0.9971, 0.3473, 0.0591], ["Se", 0.6626, 0.0126, 0.9973], ["Se", 0.663, 0.0109, 0.1194], ["O", 0.3513, 0.0878, 0.5329], ["Al", 0.3961, 0.6924, 0.7055], ["O", 0.0222, 0.2672, 0.3081], ["O", 0.0952, 0.0655, 0.4947], ["Mg", 0.886, 0.9133, 0.4858], ["O", 0.5608, 0.6586, 0.3456], ["O", 0.1909, 0.4856, 0.5956], ["Al", 0.4792, 0.095, 0.4895], ["O", 0.1923, 0.0208, 0.6063], ["Al", 0.1751, 0.0084, 0.5375], ["O", 0.6139, 0.915, 0.2858], ["Mg", 0.7001, 0.5987, 0.5879], ["O", 0.1447, 0.3864, 0.481], ["Al", 0.651, 0.9804, 0.6474], ["O", 0.6815, 0.0829, 0.7006], ["Al", 0.1155, 0.0324, 0.3465], ["O", 0.4157, 0.7076, 0.7732], ["Al", 0.7277, 0.5514, 0.4909], ["Mg", 0.1834, 0.6448, 0.6238], ["O", 0.5316, 0.5704, 0.437], ["Mg", 0.2252, 0.83, 0.8197], ["O", 0.7432, 0.7415, 0.2635], ["O", 0.1181, 0.1688, 0.8528], ["Al", 0.519, 0.8273, 0.8191], ["Mg", 0.6654, 0.2891, 0.2638], ["Mg", 0.7438, 0.5211, 0.7172], ["O", 0.3619, 0.283, 0.7943], ["Mg", 0.5116, 0.1613, 0.704], ["O", 0.0178, 0.6417, 0.6123], ["Mg", 0.3561, 0.9985, 0.3806], ["O", 0.6404, 0.9928, 0.799], ["Mg", 0.4649, 0.7334, 0.5814], ["O", 0.4229, 0.0491, 0.763], ["Mg", 0.7197, 0.7268, 0.4051], ["O", 0.0397, 0.0023, 0.2856], ["O", 0.6082, 0.5102, 0.7658], ["O", 0.2868, 0.1506, 0.3452], ["O", 0.8133, 0.5394, 0.5436], ["Mg", 0.5804, 0.6612, 0.769], ["O", 0.0734, 0.228, 0.5609], ["Al", 0.2423, 0.3102, 0.8234], ["O", 0.8982, 0.3349, 0.537], ["O", 0.6311, 0.7295, 0.5919], ["Mg", 0.0534, 0.9715, 0.8486], ["Al", 0.7386, 0.0047, 0.7459], ["O", 0.1279, 0.211, 0.6591], ["Al", 0.4656, 0.505, 0.3771], ["Al", 0.1123, 0.2987, 0.366], ["O", 0.6154, 0.2064, 0.8383], ["O", 0.1398, 0.9328, 0.7874], ["O", 0.0859, 0.8089, 0.8743], ["Al", 0.2686, 0.7961, 0.5147], ["O", 0.7396, 0.6203, 0.6598], ["O", 0.9774, 0.4079, 0.7248], ["Al", 0.8591, 0.012, 0.3849], ["O", 0.8446, 0.0581, 0.2179], ["Al", 0.0716, 0.588, 0.7345], ["Mg", 0.9768, 0.7127, 0.5487], ["Al", 0.5221, 0.0502, 0.8115], ["O", 0.138, 0.6412, 0.7956], ["O", 0.7585, 0.9171, 0.435], ["O", 0.8224, 0.6398, 0.3756], ["Mg", 0.8924, 0.4568, 0.5864], ["O", 0.7815, 0.4883, 0.2448], ["O", 0.5229, 0.3424, 0.2685], ["O", 0.6034, 0.1176, 0.2184], ["O", 0.6052, 0.7449, 0.8385], ["O", 0.224, 0.6491, 0.6954], ["O", 0.5221, 0.1461, 0.3339], ["O", 0.8249, 0.9814, 0.5373], ["O", 0.9149, 0.1224, 0.7399], ["O", 0.782, 0.3548, 0.3592], ["O", 0.9119, 0.2663, 0.8181], ["Al", 0.4497, 0.5052, 0.4934], ["Mg", 0.5983, 0.9603, 0.44], ["O", 0.6675, 0.3265, 0.732], ["Al", 0.1509, 0.2426, 0.5028], ["O", 0.8183, 0.2079, 0.9017], ["O", 0.6821, 0.0733, 0.5918], ["O", 0.7597, 0.3313, 0.6315], ["Mg", 0.9421, 0.7436, 0.6515], ["O", 0.3309, 0.3105, 0.5993], ["O", 0.7939, 0.9533, 0.6438], ["O", 0.3556, 0.2058, 0.6975], ["Mg", 0.966, 0.0465, 0.683], ["Al", 0.0024, 0.7316, 0.3674], ["Mg", 0.0753, 0.4921, 0.4408], ["O", 0.7796, 0.6705, 0.8915], ["Al", 0.8957, 0.8375, 0.293], ["O", 0.1739, 0.3734, 0.7769], ["O", 0.1449, 0.8466, 0.5209], ["O", 0.6417, 0.1462, 0.4574], ["O", 0.8541, 0.8777, 0.3517], ["Mg", 0.8714, 0.1604, 0.5571], ["O", 0.5001, 0.6142, 0.2456], ["O", 0.5742, 0.4902, 0.5277], ["O", 0.2863, 0.3913, 0.3785], ["O", 0.7338, 0.432, 0.4488], ["Mg", 0.2894, 0.105, 0.7623], ["O", 0.1687, 0.6245, 0.498], ["Al", 0.7942, 0.8746, 0.5863], ["Mg", 0.9962, 0.135, 0.2584], ["Al", 0.6331, 0.1961, 0.5983], ["Mg", 0.9065, 0.639, 0.8502], ["O", 0.4146, 0.8897, 0.8428], ["Mg", 0.632, 0.535, 0.2495], ["O", 0.8752, 0.7673, 0.8053], ["O", 0.8782, 0.9543, 0.8695], ["O", 0.8141, 0.7204, 0.4741], ["Al", 0.7094, 0.0569, 0.2427], ["Mg", 0.3401, 0.2514, 0.4167], ["Al", 0.8334, 0.5, 0.394], ["O", 0.3204, 0.7927, 0.5791], ["Mg", 0.4426, 0.2898, 0.5456], ["Mg", 0.7937, 0.2894, 0.6976], ["O", 0.8966, 0.8018, 0.5849], ["O", 0.5081, 0.3724, 0.3731], ["O", 0.4904, 0.9335, 0.3788], ["Al", 0.0012, 0.292, 0.7625], ["Al", 0.7725, 0.7915, 0.8519], ["Mg", 0.6249, 0.3666, 0.8015], ["O", 0.418, 0.139, 0.4341], ["Al", 0.989, 0.8181, 0.7536], ["O", 0.3321, 0.3214, 0.4882], ["O", 0.75, 0.1839, 0.2898], ["O", 0.4231, 0.9153, 0.4869], ["O", 0.0468, 0.1198, 0.3842], ["O", 0.0025, 0.347, 0.392], ["O", 0.4582, 0.5777, 0.7017], ["O", 0.387, 0.593, 0.5266], ["Mg", 0.4288, 0.395, 0.7301], ["O", 0.5912, 0.2383, 0.5394], ["O", 0.4866, 0.1071, 0.6344], ["Al", 0.6094, 0.0371, 0.3341], ["O", 0.1325, 0.8986, 0.3738], ["O", 0.9628, 0.6584, 0.7263], ["Al", 0.2082, 0.5116, 0.5282], ["Al", 0.1815, 0.3268, 0.6082], ["Al", 0.2584, 0.1711, 0.643], ["Al", 0.873, 0.2671, 0.3425], ["O", 0.6896, 0.8356, 0.7345], ["Mg", 0.7528, 0.3079, 0.4967], ["O", 0.8096, 0.451, 0.8395], ["O", 0.9908, 0.8969, 0.6985], ["Mg", 0.3397, 0.9745, 0.5976], ["Mg", 0.6073, 0.2521, 0.4025], ["Mg", 0.2487, 0.558, 0.8049], ["Mg", 0.6454, 0.7276, 0.6699], ["Al", 0.7926, 0.2935, 0.8496], ["O", 0.5029, 0.8138, 0.6572], ["Al", 0.4516, 0.2545, 0.3224], ["O", 0.978, 0.7349, 0.298], ["O", 0.7723, 0.096, 0.3686], ["O", 0.3096, 0.4721, 0.8556], ["Mg", 0.9339, 0.1427, 0.8666], ["O", 0.014, 0.6009, 0.3991], ["Al", 0.6017, 0.7492, 0.2889], ["H", 0.5398, 0.0818, 0.1914], ["H", 0.4036, 0.564, 0.2455], ["H", 0.8447, 0.5177, 0.2176], ["H", 0.9154, 0.6452, 0.2844], ["H", 0.7209, 0.6213, 0.9187], ["H", 0.376, 0.5052, 0.8816], ["H", 0.7509, 0.1634, 0.9271], ["H", 0.1004, 0.8004, 0.9093]]}, "structure_after_r2scan": {"lattice_angstrom": [[11.46, 0.0, 0.0], [-5.73, 9.924, 0.0], [0.0, 0.0, 26.706]], "sites_fractional": [["Mo", 0.141, 0.6785, 0.058], ["Se", 0.8075, 0.3484, 0.9966], ["Se", 0.8076, 0.3433, 0.1207], ["Mo", 0.3072, 0.0112, 0.0571], ["Se", 0.9726, 0.6768, 0.9966], ["Se", 0.9752, 0.6797, 0.1208], ["Mo", 0.1423, 0.1794, 0.057], ["Se", 0.8078, 0.8449, 0.9953], ["Se", 0.8083, 0.8471, 0.1206], ["Mo", 0.3078, 0.5118, 0.0572], ["Se", 0.9766, 0.1796, 0.995], ["Se", 0.9759, 0.1788, 0.1193], ["Mo", 0.4729, 0.8439, 0.0565], ["Se", 0.1406, 0.5121, 0.9952], ["Se", 0.1413, 0.5114, 0.1198], ["Mo", 0.473, 0.3448, 0.0583], ["Se", 0.1398, 0.0108, 0.995], ["Se", 0.1412, 0.0124, 0.1196], ["Mo", 0.6415, 0.6803, 0.0582], ["Se", 0.3089, 0.3456, 0.995], ["Se", 0.3066, 0.3455, 0.1201], ["Mo", 0.81, 0.0119, 0.0571], ["Se", 0.4749, 0.6777, 0.9947], ["Se", 0.4733, 0.6795, 0.1195], ["Mo", 0.641, 0.1789, 0.0577], ["Se", 0.3057, 0.8441, 0.9947], ["Se", 0.3087, 0.8457, 0.1196], ["Mo", 0.8072, 0.5118, 0.0594], ["Se", 0.4744, 0.1792, 0.9954], ["Se", 0.4728, 0.1776, 0.1195], ["Mo", 0.9731, 0.8449, 0.0579], ["Se", 0.6406, 0.5113, 0.9972], ["Se", 0.6392, 0.5127, 0.1211], ["Mo", 0.9743, 0.3453, 0.0575], ["Se", 0.6412, 0.0116, 0.9955], ["Se", 0.6419, 0.0092, 0.1181], ["O", 0.3581, 0.0902, 0.5325], ["Al", 0.4034, 0.6941, 0.7069], ["O", 0.0213, 0.2656, 0.3081], ["O", 0.1031, 0.0684, 0.4942], ["Mg", 0.8898, 0.9133, 0.4848], ["O", 0.556, 0.6505, 0.3414], ["O", 0.1986, 0.4883, 0.5958], ["Al", 0.4827, 0.0945, 0.4888], ["O", 0.1997, 0.0242, 0.6064], ["Al", 0.1821, 0.0111, 0.5375], ["O", 0.6122, 0.9131, 0.2838], ["Mg", 0.7082, 0.6017, 0.5886], ["O", 0.1517, 0.3878, 0.4806], ["Al", 0.6579, 0.9812, 0.648], ["O", 0.6896, 0.0838, 0.7013], ["Al", 0.1158, 0.0309, 0.3461], ["O", 0.4242, 0.7104, 0.7746], ["Al", 0.7376, 0.553, 0.4914], ["Mg", 0.1913, 0.6469, 0.6251], ["O", 0.5312, 0.5727, 0.4351], ["Mg", 0.2334, 0.8307, 0.8213], ["O", 0.7445, 0.7401, 0.2619], ["O", 0.1259, 0.1702, 0.8542], ["Al", 0.5276, 0.8303, 0.8204], ["Mg", 0.6625, 0.2863, 0.2655], ["Mg", 0.7517, 0.5237, 0.7191], ["O", 0.3721, 0.2848, 0.7961], ["Mg", 0.5189, 0.1636, 0.7042], ["O", 0.0246, 0.6418, 0.6142], ["Mg", 0.3557, 0.9969, 0.3799], ["O", 0.6489, 0.9952, 0.7998], ["Mg", 0.4711, 0.7331, 0.5814], ["O", 0.4314, 0.0518, 0.7637], ["Mg", 0.7206, 0.7231, 0.4052], ["O", 0.0375, 0.9992, 0.2855], ["O", 0.6164, 0.513, 0.7679], ["O", 0.287, 0.1467, 0.345], ["O", 0.8223, 0.5434, 0.5444], ["Mg", 0.5878, 0.6634, 0.7703], ["O", 0.0833, 0.2321, 0.561], ["Al", 0.2514, 0.3116, 0.8249], ["O", 0.903, 0.334, 0.537], ["O", 0.6386, 0.7321, 0.5928], ["Mg", 0.0599, 0.9726, 0.85], ["Al", 0.7465, 0.0059, 0.7466], ["O", 0.1361, 0.2141, 0.6596], ["Al", 0.4638, 0.5022, 0.3761], ["Al", 0.1108, 0.2951, 0.366], ["O", 0.623, 0.2078, 0.8397], ["O", 0.1491, 0.9345, 0.7891], ["O", 0.0935, 0.8106, 0.8759], ["Al", 0.2742, 0.7965, 0.515], ["O", 0.7459, 0.621, 0.6613], ["O", 0.9853, 0.4099, 0.7262], ["Al", 0.8569, 0.0078, 0.3841], ["O", 0.8431, 0.0601, 0.2152], ["Al", 0.079, 0.5896, 0.7362], ["Mg", 0.9865, 0.7148, 0.5514], ["Al", 0.5303, 0.0525, 0.8121], ["O", 0.1459, 0.6418, 0.7973], ["O", 0.7583, 0.9152, 0.4348], ["O", 0.8241, 0.6365, 0.3749], ["Mg", 0.899, 0.4568, 0.5866], ["O", 0.7785, 0.4838, 0.2443], ["O", 0.52, 0.3413, 0.2681], ["O", 0.5997, 0.1169, 0.218], ["O", 0.6126, 0.7472, 0.8404], ["O", 0.2314, 0.6511, 0.6972], ["O", 0.5255, 0.1481, 0.3318], ["O", 0.8343, 0.9827, 0.5377], ["O", 0.9231, 0.124, 0.7416], ["O", 0.783, 0.3531, 0.3581], ["O", 0.9221, 0.2715, 0.8196], ["Al", 0.4567, 0.5073, 0.4927], ["Mg", 0.5987, 0.9592, 0.4389], ["O", 0.6744, 0.3281, 0.7333], ["Al", 0.1587, 0.245, 0.5028], ["O", 0.8231, 0.2086, 0.9031], ["O", 0.687, 0.0719, 0.5921], ["O", 0.7676, 0.3305, 0.632], ["Mg", 0.9486, 0.7447, 0.6532], ["O", 0.3403, 0.3135, 0.6001], ["O", 0.8023, 0.9559, 0.6445], ["O", 0.3627, 0.2081, 0.6985], ["Mg", 0.9747, 0.0487, 0.6838], ["Al", 0.0038, 0.7288, 0.3671], ["Mg", 0.0821, 0.4926, 0.4399], ["O", 0.7866, 0.6739, 0.894], ["Al", 0.8948, 0.834, 0.2931], ["O", 0.1826, 0.374, 0.7782], ["O", 0.1518, 0.8484, 0.5221], ["O", 0.6438, 0.1459, 0.4559], ["O", 0.8476, 0.8723, 0.3507], ["Mg", 0.8798, 0.1614, 0.5577], ["O", 0.503, 0.6161, 0.2407], ["O", 0.5825, 0.4933, 0.5267], ["O", 0.2848, 0.3867, 0.3777], ["O", 0.7402, 0.4322, 0.449], ["Mg", 0.2973, 0.107, 0.7633], ["O", 0.1739, 0.6252, 0.4981], ["Al", 0.8024, 0.8768, 0.587], ["Mg", 0.99, 0.1301, 0.259], ["Al", 0.6405, 0.1966, 0.5983], ["Mg", 0.9133, 0.6421, 0.8516], ["O", 0.4235, 0.8929, 0.8442], ["Mg", 0.632, 0.5338, 0.2504], ["O", 0.8861, 0.7744, 0.8073], ["O", 0.8857, 0.9565, 0.8729], ["O", 0.8168, 0.7201, 0.4725], ["Al", 0.7073, 0.0565, 0.2414], ["Mg", 0.341, 0.2489, 0.4173], ["Al", 0.8371, 0.4979, 0.3936], ["O", 0.3271, 0.7938, 0.5793], ["Mg", 0.4514, 0.2926, 0.5458], ["Mg", 0.8011, 0.2914, 0.6986], ["O", 0.9031, 0.8021, 0.5864], ["O", 0.5081, 0.37, 0.3733], ["O", 0.4901, 0.9333, 0.3774], ["Al", 0.0099, 0.2943, 0.7637], ["Al", 0.7804, 0.7951, 0.8535], ["Mg", 0.6289, 0.3663, 0.8029], ["O", 0.4202, 0.1374, 0.4333], ["Al", 0.9986, 0.8218, 0.7551], ["O", 0.3397, 0.3234, 0.4883], ["O", 0.7513, 0.1824, 0.2886], ["O", 0.4271, 0.9149, 0.4864], ["O", 0.0439, 0.1151, 0.3833], ["O", 0.0009, 0.3422, 0.3928], ["O", 0.4655, 0.5794, 0.7036], ["O", 0.3931, 0.5935, 0.5265], ["Mg", 0.437, 0.3975, 0.7313], ["O", 0.5985, 0.2389, 0.5394], ["O", 0.4938, 0.1104, 0.6346], ["Al", 0.6098, 0.0363, 0.3329], ["O", 0.1309, 0.8966, 0.3734], ["O", 0.9705, 0.6607, 0.7287], ["Al", 0.214, 0.5124, 0.5281], ["Al", 0.191, 0.3299, 0.6086], ["Al", 0.2665, 0.1739, 0.6435], ["Al", 0.8736, 0.2651, 0.3421], ["O", 0.6977, 0.837, 0.7358], ["Mg", 0.7578, 0.3044, 0.4959], ["O", 0.8155, 0.4537, 0.842], ["O", 0.0015, 0.9001, 0.6998], ["Mg", 0.3473, 0.9771, 0.5977], ["Mg", 0.6087, 0.2525, 0.4019], ["Mg", 0.2574, 0.5592, 0.8061], ["Mg", 0.6519, 0.7284, 0.6709], ["Al", 0.8003, 0.2963, 0.8505], ["O", 0.5097, 0.8144, 0.6584], ["Al", 0.4505, 0.2535, 0.3222], ["O", 0.9793, 0.7333, 0.2976], ["O", 0.7716, 0.0928, 0.3672], ["O", 0.3189, 0.4737, 0.8571], ["Mg", 0.9417, 0.1449, 0.8674], ["O", 0.0177, 0.5988, 0.3979], ["Al", 0.6017, 0.7474, 0.2863], ["H", 0.5223, 0.0721, 0.1967], ["H", 0.4066, 0.5635, 0.2421], ["H", 0.8445, 0.5126, 0.218], ["H", 0.916, 0.6432, 0.2846], ["H", 0.7096, 0.6044, 0.9111], ["H", 0.3941, 0.5128, 0.8796], ["H", 0.745, 0.151, 0.9229], ["H", 0.1105, 0.8034, 0.9108]]}, "definitions": "The barrier for holes is the channel's valence edge less the insulator's, and that for electrons is the insulator's conduction edge less the channel's. By our own rule, the glass's valence edge passes over one filled level for every 20 anions, which in oxides usually puts it 0.2 to 0.7 eV under the highest, and with nitrogen can put it further. Its conduction edge passes over up to as many empty levels that are spread over fewer than ten atoms.", "run_times": ["r²SCAN and HSE06 on the channel in our DFT code, 2 runs (3 to 12 atoms): 10 to 58 s each on 16 vCPUs (AMD EPYC).", "melt, quench and vibrations of the glass with PET-MAD, 6 runs (126 atoms): 1,269 to 2,663 s each on 4 vCPUs (AMD EPYC, Intel Xeon).", "r²SCAN relaxation of the glass in our DFT code, 6 runs (126 atoms): 90 to 244 s each on 16 vCPUs (AMD EPYC, Intel Xeon).", "levels of the glass in our DFT code, once with HSE06 and twice with dielectric-dependent PBE0, 6 runs (126 atoms): 185 to 324 s each on 16 vCPUs (AMD EPYC).", "melt and quench of the film with PET-MAD, 16 runs (165 atoms): 1,434 to 2,857 s each on 4 vCPUs (AMD EPYC, Intel Xeon).", "relaxation of the sheet on the film with PET-MAD and D3, 16 runs (201 atoms): 438 to 733 s each on 4 vCPUs (AMD EPYC, Intel Xeon).", "r²SCAN+rVV10 relaxation of the stack in our DFT code, 16 runs (201 atoms): 74 to 218 s each on 16 vCPUs (AMD EPYC, Intel Xeon)."]}